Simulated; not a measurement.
{"formula": "SrLaAsO", "space_group": "Pmc2_1", "property": "Bader charges", "method": {"name": "r²SCAN+rVV10, with Bader's analysis of the density", "program": "our DFT code", "known_error": "In our tests on over 100 crystals, our DFT code's and VASP's mean charges of an element differed by 0.01 e in the median, and by about 0.3 e at most, in perchlorates, where our DFT code's match a calculation with all the electrons."}, "notes": ["A Bader charge is not an oxidation state: in a salt it's usually smaller, and in an alloy it also counts how the atoms share the space.", "Our own script averages the atoms' charges, and gives any maximum of the density on a bond between two like atoms of a non-metal or metalloid to those atoms."], "caution": "The crystal's structure or ground state is in some doubt; see the notes after the results.", "values": {"mean_charges_e": {"Sr": 1.49, "La": 1.8, "As": -1.84, "O": -1.44}, "mean_basin_volumes_Å3": {"Sr": 21.9, "La": 22.1, "As": 46.1, "O": 19.1}}, "structure": {"cell": {"a": 4.456, "b": 6.884, "c": 7.125}, "sites": [["Sr", "2a", 0, 0.1391, 0], ["La", "2b", 0.5, 0.4648, 0.3168], ["As", "2a", 0, 0.3039, 0.5759], ["O", "2b", 0.5, 0.2786, 0.0458]], "relaxed_in": "r²SCAN+rVV10", "starting_structure": "a calculated one from the Open Quantum Materials Database"}, "ground_state": {"method": "r²SCAN+rVV10", "program": "our DFT code", "energy_above_hull_meV_per_atom": 134, "magnetic_order": "none"}, "notes_on_the_results": {"notes": ["The remaining notes are on the crystal's structure and ground state.", "At its size, the gap in r²SCAN+rVV10 is typically 20 to 40% too narrow, by our tests, and can be under half the real one."]}, "run_times": {"this_property": ["Our DFT code, r²SCAN+rVV10 single point with Bader charges (8 atoms, 200 k-points): 36 s on 4 vCPUs (AMD EPYC)."]}}